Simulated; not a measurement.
{"formula": "Zn3BeO4", "space_group": "Pmn2_1", "property": "Seebeck coefficient against doping and temperature", "of": {"carriers": "holes"}, "method": {"name": "Boltzmann equation at a constant relaxation time, on HSE06's bands with spin–orbit coupling, as our own script fitted them to its levels and r²SCAN's", "program": "The DFT code and BoltzTraP2 26.3.1"}, "notes": ["BoltzTraP2 interpolated the bands from 108 k-points that symmetry leaves distinct, and misses further points near the edges by about 2 meV.", "Each mass is that of one parabolic band with as many holes and the same conductivity or Seebeck coefficient.", "The values without an axis are for grains of all orientations side by side.", "While one sign of carrier conducts, the coefficient depends on how the relaxation time changes with energy, and not on its length. The second set of values has scattering in proportion to the density of states, which in doped crystals missed measurements by more, nearly always falling short, and sometimes had the wrong sign.", "Doping only moves the Fermi level in the static crystal's bands, which is crude at 10²¹ per cm³. Phonon drag and polarons are left out, and whether the crystal can be so doped or so heated isn't calculated.", "The remaining notes are on the crystal's structure and ground state.", "The gap of an oxide of Zn, Cd, In or tetravalent Sn in r²SCAN is often half the real one."], "caution": "Some of these results are doubtful; see the notes after them.", "values": {"net_doping_per_cm3": [1e+18, 1e+19, 1e+20, 1e+21], "seebeck_coefficient_microvolt_per_K": {"300 K": [581, 385, 207, 100], "600 K": [724, 527, 334, 170], "900 K": [797, 598, 402, 218]}, "seebeck_coefficient_with_scattering_by_density_of_states_microvolt_per_K": {"300 K": [494, 298, 120, 44], "600 K": [617, 419, 229, 90], "900 K": [694, 496, 302, 133]}, "seebeck_coefficient_by_axis_microvolt_per_K": {"a": {"300 K": [548, 352, 172, 91], "600 K": [694, 497, 307, 163], "900 K": [781, 583, 388, 212]}, "b": {"300 K": [625, 428, 243, 97], "600 K": [738, 540, 345, 166], "900 K": [798, 600, 402, 214]}, "c": {"300 K": [620, 423, 242, 116], "600 K": [756, 558, 363, 185], "900 K": [816, 618, 420, 230]}}, "conductivity_over_relaxation_time_1e18_per_ohm_m_s": {"300 K": [0.016, 0.16, 1.5, 12], "600 K": [0.013, 0.13, 1.3, 12], "900 K": [0.011, 0.11, 1.1, 11]}, "conductivity_over_relaxation_time_by_axis_1e18_per_ohm_m_s": {"a": {"300 K": [0.027, 0.27, 2.2, 13], "600 K": [0.016, 0.16, 1.6, 13], "900 K": [0.013, 0.13, 1.3, 12]}, "b": {"300 K": [0.012, 0.12, 1.3, 13], "600 K": [0.012, 0.12, 1.2, 12], "900 K": [0.011, 0.11, 1.1, 11]}, "c": {"300 K": [0.0093, 0.093, 0.94, 10], "600 K": [0.01, 0.1, 1.0, 11], "900 K": [0.01, 0.1, 1.0, 9.9]}}, "fermi_level_below_the_valence_band_top_eV": {"300 K": [-0.11, -0.05, 0.02, 0.13], "600 K": [-0.29, -0.17, -0.05, 0.1], "900 K": [-0.5, -0.32, -0.14, 0.06]}, "conductivity_mass_in_electron_masses": {"300 K": [1.7, 1.7, 1.9, 2.3], "600 K": [2.2, 2.2, 2.2, 2.4], "900 K": [2.5, 2.5, 2.5, 2.6]}, "seebeck_mass_in_electron_masses": {"300 K": [2.0, 2.0, 2.2, 3.6], "600 K": [3.0, 3.0, 3.1, 3.7], "900 K": [3.5, 3.5, 3.5, 3.7]}, "highest_power_factor_over_relaxation_time_1e10_W_per_m_K2_s": {"300 K": 12, "600 K": 34, "900 K": 51}, "doping_at_that_power_factor_per_cm3": {"300 K": 1e+21, "600 K": 1e+21, "900 K": 1e+21}, "seebeck_coefficient_at_that_power_factor_microvolt_per_K": {"300 K": 100, "600 K": 170, "900 K": 218}, "gap_of_these_bands_eV": 3.48}, "structure": {"cell": {"a": 6.163, "b": 5.35, "c": 5.011}, "sites": [["Zn", "2a", 0, 0.1536, 0], ["Zn", "4b", 0.2476, 0.3283, 0.4979], ["Be", "2a", 0, 0.8273, 0.4966], ["O", "2a", 0, 0.1199, 0.6066], ["O", "2a", 0, 0.8229, 0.1689], ["O", "4b", 0.2231, 0.6817, 0.6047]], "relaxed_in": "r²SCAN", "starting_structure": "a calculated one from the Alexandria database"}, "ground_state": {"method": "r²SCAN", "program": "dft", "energy_above_hull_meV_per_atom": 23, "magnetic_order": "none"}, "notes_on_the_results": {"notes": ["The bands are r²SCAN's, corrected by a fit to HSE06's own levels at 42 k-points. Near the edges the fit misses a point that is left out of it by about 2 meV, on average.", "The bands have a gap of 3.48 eV, against a gap of 2.21 eV in r²SCAN with spin–orbit coupling.", "Within 0.3 eV of their top, the valence bands have maxima at Γ (one valley), at Γ (one valley, 0.08 eV lower) and at Γ (one valley, 0.14 eV lower).", "The highest power factor is sought among the dopings of 10¹⁷ to 10²¹ per cm³ that give the coefficient the carriers' own sign, and leave the Fermi level within 0.5 eV of the gap. At 300, 600 and 900 K it is still rising at one of those limits.", "The remaining notes are on the crystal's structure and ground state.", "Learned potentials relaxed some other structures of this formula and put them higher, and DFT didn't calculate them, so one may still be lower."], "on_the_method": {"known_error": "In our only tests with gaps over 1 eV in r²SCAN, on three oxides and TiCoSb, whose gaps reach 2.2 eV, it fell short of all 14 measured coefficients, typically by a third."}}, "run_times": {"this_property": ["r²SCAN+SOC single point with band energies, 4 runs (16 atoms, 72 k-points): from 16 s (bands at 12 k-points) to 40 s (bands at 54 k-points) on 16 vCPUs (AMD EPYC), summing to 1.8 min.", "Gaussian-process model of a hybrid's correction to the bands, 3 runs: 2 to 3 s each on 4 vCPUs (Intel Xeon), summing to 7 s.", "HSE06+SOC single point with band energies, 2 runs (16 atoms, 36 k-points, light settings): 2.8 min (bands at 12 k-points) and 5.4 min (bands at 18 k-points) on 16 vCPUs (AMD EPYC).", "BoltzTraP2, band interpolation and Boltzmann transport (16 atoms, 18 bands, 108 irreducible k-points): 10 s on 4 vCPUs (Intel Xeon).", "BoltzTraP2, band interpolation and search for valleys (16 atoms, 18 bands, 108 irreducible k-points): 4 s on 4 vCPUs (Intel Xeon).", "Together these used 2.7 vCPU-hours."]}}